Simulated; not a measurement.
{"formula": "Ce2C2Cl", "space_group": "C2/c", "property": "relaxed structure and formation energy", "method": {"name": "r²SCAN", "program": "dft", "known_error": "On compounds other than oxides and halides in our tests, it missed measured formation enthalpies by 0.06 eV per atom and volumes by 1.6% on average."}, "notes": ["A learned potential took the relaxation's first steps, and DFT finished it. No distortion of lower symmetry was looked for, except any that an order of spins or orbitals brings, so the crystal may be unstable against one.", "The hull is built from a list of measured and predicted phases of these elements, in the same method. Most of those were relaxed by a learned potential and then loosely by DFT, which in a few left the potential's cell as it was.", "The states at the Fermi level are averaged over about 0.1 eV.", "The formation energy is relative to fcc Ce, graphite and Cl₂ molecules.", "Our list of phases has no other structure of this formula, so none was compared.", "r²SCAN leaves the 4f electron of trivalent Ce at the Fermi level, which can make an insulator a metal. A partly filled 4f shell has several states in r²SCAN, and a calculation can end in one that is up to 0.1 eV per atom above the lowest.", "r²SCAN can give a metal moments that are too large, or that the real one lacks, and can choose the wrong order.", "The moment on Ce is the spin alone, without the orbital moment, which opposes the spin and is usually larger."], "caution": "Some of these results are doubtful; see the notes after them.", "structure": {"cell": {"a": 14.646, "b": 4.14, "c": 6.605, "beta": 100.94}, "sites": [["Ce", "8f", 0.1504, 0.1921, 0.1502], ["C", "8f", 0.2217, 0.3677, 0.5279], ["Cl", "4e", 0, 0.7063, 0.25]], "relaxed_in": "r²SCAN", "before_relaxation": {"source": "a calculated one from the Materials Project", "space_group": "C2/c", "cell": {"a": 14.637, "b": 4.136, "c": 6.6, "beta": 101.02}, "sites": [["Ce", "8f", 0.1501, 0.1919, 0.151], ["C", "8f", 0.2215, 0.3675, 0.5279], ["Cl", "4e", 0, 0.7048, 0.25]]}}, "values": {"formation_energy_eV_per_atom": -1.132, "energy_above_hull_meV_per_atom": 0, "cohesive_energy_eV_per_atom": 6.03, "band_gap_eV": 0.0, "states_at_fermi_level_per_eV_per_atom": 0.49, "unenhanced_sommerfeld_coefficient_mJ_per_K2_per_mol_of_atoms": 1.16, "density_g_per_cm3": 5.74, "volume_Å3_per_atom": 19.66, "magnetic_order": "antiferromagnetic", "kind_of_order_is_decided_in_this_method": true, "net_moment_μB_per_formula_unit": 0.0, "dimensions_of_bonding": 3, "is_polar": false, "nearest_neighbours_Å": {"C–C": 1.37, "Ce–C": 2.32, "Ce–Cl": 3.13}, "neighbours": {"Ce": "5 C at 2.32 to 2.74 Å, 3 Cl (1 at 3.13, 1 at 3.14 and 1 at 3.22 Å) and 4 Ce (2 at 3.62 and 2 at 3.67 Å) [1 more C at 3.68 Å]", "C": "1 C at 1.37 Å and 5 Ce at 2.32 to 2.74 Å", "Cl": "6 Ce (2 at 3.13, 2 at 3.14 and 2 at 3.22 Å)"}, "lowest_mixture_of_other_formulas": [{"formula": "Ce8C8Cl5", "space_group": "P2_1/c", "share_of_atoms": 0.7, "formation_energy_eV_per_atom": -1.22, "structure_is_from": "the Materials Project"}, {"formula": "Ce2C3", "space_group": "I-43d", "share_of_atoms": 0.167, "formation_energy_eV_per_atom": -0.37, "structure_is_from": "the Materials Project"}, {"formula": "Ce2CCl", "space_group": "R-3m", "share_of_atoms": 0.133, "formation_energy_eV_per_atom": -1.245, "structure_is_by_analogy": true}], "energy_above_that_mixture_meV_per_atom": -50}, "notes_on_the_results": {"notes": ["One compound that might be among its lowest competing phases, Ce₁₈C₁₈Cl₁₁ (from the Materials Project, space group P-1, with 47 atoms in its primitive cell), went uncalculated, so the energy above the hull may be too low.", "The relaxed crystal is itself among the listed phases, one from the Materials Project, and the Materials Project or the COD lists a sample in its space group."]}, "run_times": {"relaxation_and_ground_state": ["r²SCAN single point, 2 runs (10 atoms): 35 s (225 k-points, light settings) and 84 s (72 k-points, spin-polarised) on 4 vCPUs (AMD EPYC).", "r²SCAN single point, 18 runs (spin-polarised): from 54 s to 19 min (both of those: 20 atoms, 120 k-points, light settings) on 16 vCPUs, summing to 96 min.", "r²SCAN relaxation (10 atoms, 225 k-points, spin-polarised, 8 steps): 2.5 min on 16 vCPUs (AMD EPYC).", "r²SCAN relaxation (20 atoms, 120 k-points, spin-polarised, 5 steps): 11 min on 32 vCPUs (AMD EPYC).", "r²SCAN relaxation, with its SCF unconverged (20 atoms, 120 k-points, spin-polarised): 2.9 min on 16 vCPUs (AMD EPYC).", "r²SCAN single point with band energies (20 atoms, 280 k-points, bands at 329 k-points, spin-polarised): 21 min on 16 vCPUs (AMD EPYC).", "Together these used 38 vCPU-hours."]}}